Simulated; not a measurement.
{"formula": "Zn2In2S5", "space_group": "P6_3mc", "property": "Seebeck coefficient against doping and temperature", "of": {"carriers": "holes"}, "method": {"name": "Boltzmann equation at a constant relaxation time, on HSE06's bands with spin–orbit coupling, as our own script fitted them to its levels and r²SCAN's", "program": "The DFT code and BoltzTraP2 26.3.1", "known_error": "In our tests on 16 doped crystals with gaps under 1 eV in r²SCAN, it missed 66 measured coefficients by 20 μV/K in the median, and nine in ten by under 70. Our checks add no k-points between the lines that a note describes, so a value can occasionally be off by several times what they show, above all where many bands cross near an edge, as in a supercell."}, "notes": ["Each mass is that of one parabolic band with as many holes and the same conductivity or Seebeck coefficient. Those are of the holes alone, and count the undoped crystal's own among them.", "While one sign of carrier conducts, the coefficient depends on how the relaxation time changes with energy, and not on its length. The second set of values has scattering in proportion to the density of states, which in doped crystals missed measurements by more, nearly always falling short, and sometimes had the wrong sign.", "The highest power factor is sought among the dopings of 10¹⁷ to 10²¹ per cm³ that give the coefficient the carriers' own sign, and leave the Fermi level within 0.5 eV of the gap.", "Doping only moves the Fermi level in the static crystal's bands, which is crude at 10²¹ per cm³. Phonon drag and polarons are left out, and whether the crystal can be so doped or so heated isn't calculated."], "caution": "Some of these results are doubtful; see the notes after them.", "values": {"net_doping_per_cm3": [1e+18, 1e+19, 1e+20, 1e+21], "seebeck_coefficient_microvolt_per_K": {"300 K": [527, 333, 162, 9], "600 K": [612, 415, 219, 24], "900 K": [456, 444, 247, 52]}, "seebeck_coefficient_with_scattering_by_density_of_states_microvolt_per_K": {"300 K": [479, 286, 142, -11], "600 K": [587, 395, 208, -9], "900 K": [-166, 406, 232, 10]}, "seebeck_coefficient_by_axis_microvolt_per_K": {"a": {"300 K": [527, 333, 162, 9], "600 K": [612, 415, 219, 24], "900 K": [507, 444, 247, 51]}, "c": {"300 K": [null, null, null, null], "600 K": [null, null, null, null], "900 K": [null, null, null, null]}}, "conductivity_over_relaxation_time_1e18_per_ohm_m_s": {"300 K": [0.029, 0.28, 2.8, 28], "600 K": [0.029, 0.29, 3.0, 25], "900 K": [0.035, 0.29, 2.9, 22]}, "conductivity_over_relaxation_time_by_axis_1e18_per_ohm_m_s": {"a": {"300 K": [0.043, 0.43, 4.1, 42], "600 K": [0.044, 0.44, 4.4, 38], "900 K": [0.051, 0.43, 4.3, 33]}, "c": {"300 K": [null, null, null, null], "600 K": [null, null, null, null], "900 K": [null, null, null, null]}}, "undoped_seebeck_coefficient_microvolt_per_K": {"600 K": -421, "900 K": -256}, "undoped_seebeck_coefficient_with_scattering_by_density_of_states_microvolt_per_K": {"600 K": -703, "900 K": -465}, "undoped_seebeck_coefficient_by_axis_microvolt_per_K": {"a": {"600 K": -284, "900 K": -166}, "c": {"600 K": -783, "900 K": null}}, "undoped_conductivity_over_relaxation_time_1e18_per_ohm_m_s": {"600 K": 0.0011, "900 K": 0.029}, "undoped_conductivity_over_relaxation_time_by_axis_1e18_per_ohm_m_s": {"a": {"600 K": 0.0012, "900 K": 0.033}, "c": {"600 K": 0.00094, "900 K": null}}, "undoped_carriers_of_each_sign_per_cm3": {"600 K": 8000000000000000.0, "900 K": 2.3e+17}, "fermi_level_below_the_valence_band_top_eV": {"300 K": [-0.1, -0.04, 0.04, 0.33], "600 K": [-0.24, -0.12, 0.01, 0.32], "900 K": [-0.4, -0.23, -0.03, 0.29]}, "conductivity_mass_in_electron_masses": {"300 K": [0.98, 0.99, 1.0, 1.0], "600 K": [0.96, 0.96, 0.95, 1.1], "900 K": [0.97, 0.97, 0.97, 1.3]}, "seebeck_mass_in_electron_masses": {"300 K": [1.3, 1.3, 1.5, null], "600 K": [1.3, 1.3, 1.2, 0.4], "900 K": [1.1, 1.1, 1.0, 0.58]}, "highest_power_factor_over_relaxation_time_1e10_W_per_m_K2_s": {"300 K": 7.6, "600 K": 16, "900 K": 20}, "doping_at_that_power_factor_per_cm3": {"300 K": 2e+20, "600 K": 2e+20, "900 K": 2e+20}, "seebeck_coefficient_at_that_power_factor_microvolt_per_K": {"300 K": 130, "600 K": 167, "900 K": 180}, "gap_of_these_bands_eV": 0.85}, "structure": {"cell": {"a": 3.864, "c": 30.315}, "sites": [["Zn", "2b", "1/3", "2/3", 0], ["Zn", "2b", "1/3", "2/3", 0.2538], ["In", "2a", 0, 0, 0.3763], ["In", "2b", "1/3", "2/3", 0.6433], ["S", "2b", "1/3", "2/3", 0.1096], ["S", "2b", "1/3", "2/3", 0.3273], ["S", "2b", "1/3", "2/3", 0.5207], ["S", "2b", "1/3", "2/3", 0.7255], ["S", "2b", "1/3", "2/3", 0.919]], "relaxed_in": "r²SCAN+rVV10", "starting_structure": "a calculated one from the Materials Project"}, "ground_state": {"method": "r²SCAN+rVV10", "program": "dft", "energy_above_hull_meV_per_atom": 85, "magnetic_order": "none"}, "notes_on_the_results": {"notes": ["The bands are r²SCAN's, corrected by a fit to HSE06's own levels at 35 k-points. Near the edges the fit misses a point that is left out of it by about 1 meV, on average.", "The bands have a gap of 0.85 eV, against a gap of 0.37 eV in r²SCAN with spin–orbit coupling.", "The sums count the calculated bands' states within 1.2 eV of the band edges, with BoltzTraP2's limit on the Fermi function's argument (fd._FD_XMAX) set to 60. For the second set, our script finds the mean squared velocity at each energy in bins of 0.005 meV, on up to eight randomly shifted k-meshes.", "BoltzTraP2 interpolated the bands from 137 k-points that symmetry leaves distinct, and misses further points near the edges by about 2 meV. The crystal's lattice planes lie up to 30.3 Å apart, so each k-point near a band edge was put on a line of 16 across the zone, at right angles to those planes. As a check, the sums were repeated with lines of half as many, and with a Fourier series that is smoother from one line to the next, each time with other random shifts. That changes the given tables of Seebeck coefficients and conductivities by 5% or less, with a coefficient's size taken as at least 86 μV/K and at most 500. Any that it changes by over 5%, or doesn't give, is null, as is an axis's coefficient wherever its conductivity is. So is any mass or power factor that rests on one, or itself changes by over 10%, or whose best doping isn't settled. The values along an axis are null wherever it conducts under 2% as well as the best, since the fit's errors of a few meV can exceed the bands' own dispersion along it. A Seebeck mass is also null where the coefficient is under 10 μV/K in size.", "The undoped crystal's own electrons and holes change the coefficient by 10 μV/K or more up to 10¹⁸ per cm³ at 900 K, and the second set's often at heavier doping and lower temperature too. Those values hang on the gap, and on giving electrons and holes the same relaxation time.", "The undoped values hang on the gap, and the coefficient above all on the assumption that electrons and holes have the same relaxation time. At 600 K they hold only for a perfect crystal, since a real one's defects can outnumber so few carriers. At 300 K so few carriers cross the gap that they aren't given.", "The values without an axis are for grains of all orientations side by side. It can conduct under 5% as well along c as it does at best, so the coefficient there is of little use, and a few carriers of the other sign can set it.", "The remaining notes are on the crystal's structure and ground state.", "In r²SCAN+rVV10, a gap as narrow as this crystal's is often half the real one, or less."]}, "run_times": {"this_property": ["r²SCAN single point, 2 runs (18 atoms): 9 s (36 k-points) and 31 s (200 k-points) on 4 vCPUs (AMD EPYC).", "r²SCAN single point with band energies (18 atoms, 64 k-points, bands at 52 k-points): 15 s on 16 vCPUs (AMD EPYC).", "r²SCAN single point with band energies (18 atoms, 64 k-points, bands at 3 k-points): 18 s on 4 vCPUs (AMD EPYC).", "r²SCAN+SOC single point with band energies, 4 runs (18 atoms, 64 k-points): from 15 s (bands at 5 k-points) to 35 s (bands at 28 k-points) on 16 vCPUs (AMD EPYC), summing to 1.8 min.", "Gaussian-process model of a hybrid's correction to the bands, 3 runs: 1 to 2 s each on 4 vCPUs (AMD EPYC), summing to 5 s.", "HSE06+SOC single point with band energies, 5 runs (18 atoms, 25 k-points, bands at 6 k-points, light settings): 1.7 to 3.0 min each on 32 vCPUs (AMD EPYC), summing to 12 min.", "r²SCAN+SOC single point with band energies, 2 runs (18 atoms, 64 k-points): 2.6 min (bands at 53 k-points) and 2.8 min (bands at 52 k-points) on 16 vCPUs (Intel Xeon).", "BoltzTraP2, band interpolation and Boltzmann transport, 3 runs (18 atoms, 20 bands): from 13 s (77 irreducible k-points) to 56 s (137 irreducible k-points) on 4 vCPUs (AMD EPYC), summing to 1.9 min.", "Together these used 8.6 vCPU-hours."]}}